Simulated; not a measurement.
{"formula": "InBO3", "space_group": "R-3c", "property": "point defect", "of": {"defect": "Si on B's site"}, "method": {"name": "HSE06 supercell at one k-point, with the atoms held where r²SCAN left them after a search in PBEsol, and corrected for its size", "program": "VASP 6.6.1, with our DFT code for the band gap and the permittivities, and pydefect 0.10.1 for the correction", "known_error": "Twenty donors' levels were 0.13 eV from measured ones on average, but the eight deeper than 0.1 eV were 0.3 off and the worst 1.2."}, "notes": ["Charges from +1 to −1 were calculated, in a supercell of 80 atoms whose images lie 9.7 Å apart. There, at one mean-value k-point, away from Γ, VASP relaxed seven defect structures with PBEsol, and then, with r²SCAN, the best at each charge that the defect held. A relaxation stops, often at its first step in the second functional, once it is predicted to gain under 4 meV more in the first or 8 meV in the second, and that gain is counted. One that runs out of steps may have up to 50 meV left. The size correction (after Kumagai and Oba) uses a static permittivity of 9.3 to 9.5 by axis.", "Only the nearest neighbours are listed, so longer bonds may be left out.", "The remaining notes are on the crystal's structure and ground state.", "The gap in r²SCAN is typically 20 to 30% too narrow, by our tests."], "caution": "Some of these results are doubtful; see the notes after them.", "values": {"host_band_gap_eV": 4.7, "stable_charges": [1, 0], "transition_levels": [{"charges": "+1/0", "above_valence_band_eV": 4.4, "below_conduction_band_eV": 0.3}]}, "structure": {"cell": {"a": 4.841, "c": 15.511}, "sites": [["In", "6b", 0, 0, 0], ["B", "6a", 0, 0, 0.25], ["O", "18e", 0.2844, 0, 0.25]], "relaxed_in": "r²SCAN", "starting_structure": "a measured one from the Crystallography Open Database"}, "ground_state": {"method": "r²SCAN", "program": "our DFT code", "energy_above_hull_meV_per_atom": 0, "magnetic_order": "none"}, "notes_on_the_results": {"notes": ["VASP then ran HSE06 on three of the defect's structures and on the perfect cell, with the atoms held. Those are the states that were stable in r²SCAN or might become so, and the hybrid hasn't tested any other charge. The valence-band top is the perfect cell's highest level, moved by r²SCAN's step from its k-point to the true top, and the gap of 4.7 eV is HSE06's by our DFT code.", "As the Fermi level rises through the gap, the defect's charge goes from +1 to 0. (+1/0) lies 4.40 eV above the valence-band top and 0.30 eV below the conduction-band bottom. No negative state was found to be stable in the gap (though the crossing (0/−1) lies only 0.14 eV inside the conduction band).", "Counting from the valence-band top, the study from r²SCAN's energies, in the same gap, has (+1/0) at 4.32 eV.", "At a charge of +1, it has 3 O at 1.56 Å, where B had 3 O at 1.38 Å. At a charge of 0, with one unpaired electron and 42% of the atoms' spin on one Si, it has 3 O at 1.62 Å, where B had 3 O at 1.38 Å, and lies 0.4 Å off the site.", "Not every starting structure settled in the search for a distortion that traps an electron at a charge of +1, so a lower state at a charge of 0 may have been missed.", "HSE06 often makes so wide a gap too narrow, by a few tenths of an eV or, in the widest, by over 2 eV, so levels may lie further from one edge or both than is given, and one just inside the true gap may be missed."]}, "run_times": {"this_property": ["Our DFT code, r²SCAN single point (10 atoms, 108 k-points): 4 s on 4 vCPUs (AMD EPYC 9R45).", "Our DFT code, HSE06 single point (10 atoms, 4×4×4 k-mesh): 5 s on 16 vCPUs (AMD EPYC).", "Our DFT code, r²SCAN single point with band energies (10 atoms, 196 k-points, bands at 4 k-points): 6 s on 4 vCPUs (Intel Xeon 6975P-C).", "Our DFT code, r²SCAN DFPT Γ-point phonons, permittivity and Born charges with their ground state (10 atoms, 108 k-points, further k-points of its own for the field's response): 21 s on 4 vCPUs (Intel Xeon 6975P-C).", "pydefect, finite-size charge corrections, 15 runs: 2 to 3 s each on 4 vCPUs, summing to 37 s.", "Its runs, timed or not, include those on the perfect crystal, and the semilocal search for the defect's structures."]}}